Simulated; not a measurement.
{"film": "Ir", "face": "Ir(111)", "precursor": "IrH(CO)4", "co_reactants": ["HI", "H2"], "about": "A calculated cycle of thermal atomic layer deposition (ALD), in growth on one face of the film itself, so it says nothing of nucleation on another material. Its values are calculated, and use a measurement only where they say so. The precursor and the process may never have been tried, and volatility wasn't calculated. * marks an adsorbed species, (g) a gas and (s) a solid. Formulas show which atoms are joined, and no multiple bonds.", "caveat": "In rev-vdW-DF2's tests of this slab with Cl, CO and an adatom, a finer k-mesh than the energies' moved an energy of adsorption by up to 0.02 eV (1.0%), a wider cell (where the site was the same) by 0.05 eV (2.3%), and more held layers by 0.06 eV (2.9%), where the percentages are of those energies' mean size.", "series": ["Thermal ALD on Ir(111) with HI and then H2, in which the metal's precursor changes", "Thermal ALD on Ir(111) from IrH(CO)4, in which the co-reactant changes", "Thermal ALD from IrH(CO)4 and HI and then H2, in which the film or its face changes"], "conditions": "IrH(CO)4 at 10 Pa for 2 s, then HI at 100 Pa for 10 s, then H2 at 100 Pa for 10 s, each followed by 5 s in vacuum.", "method": {"slab": "The slab was cut from the crystal at rev-vdW-DF2's lattice (a = 3.859 Å), and is 11.1 Å thick, with its lowest 67% of atoms held.", "dft": "Plane-wave PAW DFT in our DFT code. Each adsorbed fragment and each step was calculated alone on a slab about 11 to 14 Å wide. Learned potentials proposed poses and paths, and rev-vdW-DF2 gave the structures and the adsorbates' harmonic vibrations. r²SCAN+rVV10, optB88-vdW and RPBE are single points on those. optB88-vdW is close kin to rev-vdW-DF2, so their agreement shows little. RPBE has no dispersion, and can leave a molecule unbound on those structures, which acts as a false barrier to its landing, so its kinetics means little for bulky precursors.", "network": "The steps were listed by rule: the loss of each ligand, the scissions of small fragments, chosen transfers of H and of ligands, and the ways to volatile products. A step outside that list may be faster. A metal complex or silane that any of our cycles doses is taken only in the pose in which it lands, even where a step makes it on the face. Some have a form that is lower by 0.2 to about 2 eV, so such a step can be far too slow. No step here joins C* to C2*, which can matter. ", "rates": "Harmonic transition-state theory, on the adsorbates' own modes less a saddle's lowest, with those under 50 cm⁻¹ raised to that, and ideal gases with their full entropy. There's no tunnelling, and equivalent paths count once. Diffusion and a molecule's landing in its adsorbed state are assumed to have no barrier. An atom joins or leaves a solid, with no barrier, as a bare adatom. On a flat face a lone one usually lies well above the solid, so the last ligand may leave more easily at a real step or island. A metal atom can also do so with one of the face's O, as at a kink, and in a further run with one halogen. Either can give etching, which may or may not be real. Where DFT's layers of a compound film's own elements, or of Al or Zn, gather into islands, atoms also pass straight between those and the solids, which can speed etching as well as growth, though a step's values are a lone adatom's. Other atoms first have to leave theirs.", "simulation": "Our own mean-field rate equations, with 15 sites a nm² and nothing fitted to measurements, ran from the clean face for up to 100 cycles. Residues can go on building up for thousands, so even a growth that isn't marked as still changing may later fall, or stop. By-products never return, one with a metal, Si or B but no C or H leaves no faster than its vapour pressure in that functional allows (where it isn't also a reactant, and the calculated solids and 100 Pa of O2 can make it up; RPBE's is often many powers of ten above the others', and can give false etching), and the face keeps its structure. In a cycle, residues stay on top and block the face, and a solid that their chemical potentials favour is only noted. The precursor was also run by itself, on the steps that all its cycles on this face share, and once more with its metal's carbides, nitrides, oxides and phosphides free to grow and one atomic layer of the film within reach. Any carbon of its own can also become graphite, with no barrier, in a third such run, and in no other. In those three its own O, and its N except on a nitride, are crowded as its other fragments are. No other solid has a surface of its own, so the model can miss the growth of an oxide that ends a real window. The cycles ended sooner only where they repeated exactly, or were very slow to integrate. Any others are marked as still changing if their deposit varied by over 5% plus 0.005 atoms a nm² in the last 30, unless they swing. A swing's mean can depend on the time steps. Bare foreign adatoms that are under 1e-20 a site name no solid, unless the face also holds islands of them, or bare carbon chains.", "crowding": "A fragment's binding weakens as in DFT's layers of it, or of one with the same two or more atoms other than H, and steeply beyond the densest, which a small cell can make too sharp for a large ligand. Any other, and NH3, is raised by the layer's spreading pressure times its van der Waals footprint, and if it's volatile by at most its binding. Any attraction in DFT's layers is left out, unless single atoms gather into islands. A gas with a calculated vapour pressure counts as volatile above 1e-4 Pa, a sharp switch that can itself start or stop the growth. Only this cycle's own layers lend their curves, so another cycle on this face may crowd the same fragment differently. A molecule that may lie on top of the layer takes almost no room, so one that evaporates slowly can pile up past a layer. A metal complex's saddle is raised as its reactants are, and any other by the mean of its two sides. There are no hydrogen bonds between unlike species, so NH3 and H2O are hindered too much. In 5678 of our rev-vdW-DF2 calculations of a fragment or a saddle in a layer of another, made after this rule was chosen, the mean rise was 0.52 eV, and 0.80 eV by this rule, whose mean error was 0.50 eV (77% of the rises' mean size). 40% of those layers were of O, CO, Cl or F, and 75% on pure metals. A full layer can jam, since a step's products need their whole size in it, which can give a false lack of growth. Growth can be very sensitive to those sizes: making one residue 7% smaller cut one cycle's a hundredfold, and giving fragments that differ only in H their own sizes, in place of one, moved some onsets by over 200 K, in several functionals alike. The model also assumes that H crowds only H, that bare metal atoms crowd only each other, that a co-reactant's own O, N, halogen, Si, B, Al or Zn species crowd only each other (but for O beside a halide or oxide precursor), and that all the rest crowd each other. In DFT's layers those groups do crowd each other. The assumption stands in for a real layer's defects and for reactions on top of it, so the groups' amounts can add up to more than a real face holds. One further run has a single group."}, "checks_against_measurements": ["This model missed our pass mark against published processes (70% of each outcome right, and temperatures within 50 K, better than guessing their median and 75% in order). So did an earlier version, whose cases guided its changes. It ran at its own doses, on flat faces, and is fitted to no case, but wasn't built blind to any. Growth counted, self-limited or not, at any temperature that the paper tried, unless one foreign solid stayed favoured. The figures are rev-vdW-DF2's. Its new cases are too few for a pass. Of 6 processes that grew the metal, it grew it in 3, but all of those are just old cases with one more dose. In 6 that grew an oxide or a nitride, it grew no metal, but nothing else either. For 7 precursors, its temperatures of decomposition were a mean 219 K from the published ones (42% of the absolute temperature; +162 K with its sign), or 120 K (23%; +40 K) if their carbon can become graphite, against 85 K for guessing their median. Many of the published ones are only upper bounds, and one is disputed. On the old cases, which are no test of the changes, it grew the metal in 19 of the 24 that did (RPBE in 4, and rev-vdW-DF2 in 2 if every adsorbate crowds every other), and wrongly in 3 of the 11 that didn't. It was off by 78 K (16%; +58 K) in 18 lowest reported temperatures of growth, against 47 K for guessing, and by 267 K (50%; +255 K) in 8 of decomposition, or 126 K (24%; +37 K) with graphite, against 86 K. Temperatures outside 50 to 650 °C count as those ends, and without graphite 9 of the 15 precursors didn't decompose below 650 °C. Most of the processes that grew the metal burn the ligands of Ru, Rh or Ir, and none confirms the model's growth from a chloride, or of a silicide or an aluminide.", "Against the tabulated enthalpies of 26 whole reactions of 12 precursors (halides, carbonyls and RuO₄), for each molecule of precursor, the mean absolute error was 1.57 eV (47% of the mean size) in rev-vdW-DF2, 1.59 (47%) in r²SCAN+rVV10, 1.94 (57%) in optB88-vdW and 1.76 (52%) in RPBE. Every one was too far uphill in every method, so the methods' spread doesn't show this error. VASP repeated three of them in all but RPBE, and was a further 0.05 to 0.36 eV uphill (2% to 13% of the error). In rev-vdW-DF2, 93 differences between them of over 0.3 eV (5.1 on average) were 15% off, and 95% had the right sign. So rev-vdW-DF2 missed our pass mark (0.5 eV and 15%). For 3 that burn two precursors' ligands, the mean absolute error was 5.53 eV (8.9% of the mean size) in rev-vdW-DF2, 4.46 (7.1%) in r²SCAN+rVV10, 5.67 (9.1%) in optB88-vdW and 4.88 (7.8%) in RPBE. So rev-vdW-DF2 missed our pass mark (the same).", "Against 15 barriers of small molecules on Ru, Rh, Ir and NiAl, derived from measurements (three are those of functionals that match molecular beams, one of them RPBE), the mean absolute error was 0.41 eV (46% of the mean size) in rev-vdW-DF2, 0.50 (55%) in r²SCAN+rVV10, 0.35 (39%) in optB88-vdW and 0.16 (18%) in RPBE. On average rev-vdW-DF2 put the 7 from the gas 0.56 eV (77%) too low, the 5 splittings on the surface 0.29 eV (31%) too low and the 3 recombinations 0.28 eV (22%) too high. In rev-vdW-DF2, 29 differences between them of over 0.2 eV (0.87 on average) were 58% off, and 86% had the right sign. So rev-vdW-DF2 missed our pass mark (0.2 eV and 25%, with differences under 50% off and 85% right in sign). RPBE met it. Trends between faces are barely tested. No measured case had a halogen, a precursor or a large ligand, or was on Mo or a silicide.", "Against 9 binding energies of H, O and small molecules on Ru, Rh and Ir, derived from measurements, the mean absolute error was 0.33 eV (29% of the mean size) in rev-vdW-DF2, 0.49 (43%) in r²SCAN+rVV10, 0.33 (29%) in optB88-vdW and 0.29 (25%) in RPBE. In rev-vdW-DF2, all of them were too strong. RPBE's error is mostly that of NH₃ and two alkanes, which it binds too weakly or not at all. In rev-vdW-DF2, 7 differences between them of over 0.2 eV (0.61 on average) were 25% off, and 100% had the right sign. So rev-vdW-DF2 missed our pass mark (0.2 eV and 25%, with differences under 50% off and 85% right in sign). Trends between faces are barely tested. No measured case had a halogen, a precursor or a large ligand, or was on Mo or a compound."], "this_network": {"fragments": 49, "steps": {"with a saddle": 69, "with no saddle on their lowest proposed path": 2, "with an estimated top": 2, "dropped, since a fragment of theirs falls apart by itself": 4}, "layers": 11}, "how_steps_are_given": "Each functional's list is the reaction energy and the barrier (electronic, in eV), and log10 of the rate constant per second at 200, 300 and 400 °C. All are for the bare face, and count from reactants that lie apart, so crowding changes them. A rate is the constant times each reactant's coverage, and a landing's is for one site at its dose's pressure. The bonds and the prefactor are rev-vdW-DF2's, and the prefactor goes with the electronic barrier at 300 °C. The lists of fastest steps rank only scissions, chosen transfers and desorption, and not additions or most other reverse steps, which may be faster.", "cycle": {"simulation": "rev-vdW-DF2's at 75 °C", "outcome": "unlimited growth", "its last cycle's balance for each Ir atom, to two figures, without traces but with side reactions, which an endless supply of gas can make huge": "IrH(CO)4(g) + 28000 HI(g) → Ir(s) + 4 CO(g) + 14000 H2(g) + 14000 I2(g)", "doubt": "For its gases to leave at 75 °C, the model's crowding has to weaken their binding: I2's by at least 2.8 eV. On a real face they may stay, or react in another way.", "route": "One closed route along that cycle's net flows, for one unit of Ir. Others run beside it, so its net reaction needn't be the balance. On balance this route takes up no HI and H2.", "net": {"reaction": "IrH(CO)4(g) → Ir(s) + 4 CO(g) + 1/2 H2(g)", "electronic energy, and free energy at 200, 300 and 400 °C with each gas at 1 bar, in eV": {"rev-vdW-DF2": [2.59, 0.12, -0.35, -0.81], "r²SCAN+rVV10": [2.79, 0.32, -0.15, -0.61], "optB88-vdW": [2.49, 0.02, -0.45, -0.91], "RPBE": [2.6, 0.12, -0.34, -0.81]}, "agreement": "The functionals agree on the sign at 300 °C, where they differ by up to 0.30 eV, or 93% of its mean size.", "by_other_methods": {"about": "Enthalpy at 298 K, partly from measurement. The gases and the solid's free atoms are in each method, in Gaussians, with rev-vdW-DF2's vibrations. The atoms condense by their elements' measured enthalpies of sublimation (CRC Handbook, 2000), and a compound forms from its elements in rev-vdW-DF2. It has no spin–orbit coupling, whose lowering of a heavy atom would put deposition further downhill. No rate or simulation uses it. Against the tabulated enthalpies of 12 reductions of gaseous halides and oxides by H₂, the mean absolute error was 0.46 eV (20% of the mean size) in ωB97M-V, 0.55 (23%) in ωB97M(2) and 0.35 (15%) in CCSD(T). So ωB97M-V missed our pass mark (0.5 eV and 15%). On the 26 reactions by which the slabs' methods were checked, the mean absolute error was 0.72 eV (21% of the mean size) in ωB97M-V, 0.85 (25%) in ωB97M(2) and 0.32 (9.4%) in CCSD(T). On the 3 that burn ligands, the mean absolute error was 1.68 eV (2.7% of the mean size) in ωB97M-V, 1.68 (2.7%) in ωB97M(2) and 0.32 (2.1%) in CCSD(T) (on the 1 that gave a value). No scored case had Rh or Ir.", "enthalpy_at_25_°C_eV": {"CCSD(T)": 1.64, "ωB97M-V": 1.5, "ωB97M(2)": 2.29}}}, "doses": [{"dose": "IrH(CO)4", "sum": "IrH(CO)4(g) → Ir(s) + 4 CO(g) + 1/2 H2(g)", "steps": [{"step": "IrH(CO)4(g) → IrH(CO)2* + 2 CO*", "note": "No minimum was found for IrH(CO)4*, whose pieces stand for it.", "rev-vdW-DF2": [-4.91, 0.0, 3.7, 3.6, 3.6], "r²SCAN+rVV10": [-5.63, 0.0, 3.7, 3.6, 3.6], "optB88-vdW": [-4.89, 0.0, 3.7, 3.6, 3.6], "RPBE": [-3.58, 0.0, 3.7, 3.6, 3.6]}, {"step": "IrH(CO)2* + CO* → IrH(CO)3*", "rev-vdW-DF2": [0.48, 0.5, 7.1, 8.0, 8.7], "r²SCAN+rVV10": [0.54, 0.56, 6.4, 7.5, 8.2], "optB88-vdW": [0.51, 0.51, 7.0, 8.0, 8.6], "RPBE": [0.57, 0.57, 6.4, 7.4, 8.2], "bonds_at_the_saddle": "Ir–C 2.43 Å", "log10_prefactor": 12.4}, {"step": "IrH(CO)3* → Ir(CO)3* + H*", "rev-vdW-DF2": [-0.15, 0.12, 12.3, 12.5, 12.7], "r²SCAN+rVV10": [-0.14, 0.14, 12.1, 12.3, 12.5], "optB88-vdW": [-0.17, 0.12, 12.3, 12.5, 12.6], "RPBE": [-0.15, 0.12, 12.3, 12.5, 12.7], "bonds_at_the_saddle": "Ir–H 2.63 Å", "log10_prefactor": 13.6}, {"step": "Ir(CO)3* → Ir(CO)2* + CO*", "rev-vdW-DF2": [-0.28, 0.08, 12.1, 12.2, 12.3], "r²SCAN+rVV10": [-0.33, 0.08, 12.0, 12.2, 12.3], "optB88-vdW": [-0.31, 0.05, 12.4, 12.5, 12.6], "RPBE": [-0.39, 0.05, 12.4, 12.5, 12.6], "bonds_at_the_saddle": "Ir–C 2.45 Å", "log10_prefactor": 12.9}, {"step": "Ir(CO)2* → Ir(CO)* + CO*", "rev-vdW-DF2": [-0.04, 0.29, 9.3, 9.8, 10.2], "r²SCAN+rVV10": [-0.11, 0.22, 10.0, 10.4, 10.7], "optB88-vdW": [-0.03, 0.3, 9.2, 9.7, 10.1], "RPBE": [0.04, 0.43, 7.8, 8.6, 9.2], "bonds_at_the_saddle": "Ir–C 2.98 Å", "log10_prefactor": 12.4}, {"step": "Ir(CO)* → Ir* + CO*", "rev-vdW-DF2": [0.11, 0.48, 7.4, 8.2, 8.8], "r²SCAN+rVV10": [0.08, 0.45, 7.6, 8.4, 9.0], "optB88-vdW": [0.12, 0.52, 6.9, 7.9, 8.5], "RPBE": [0.26, 0.73, 4.7, 6.0, 7.0], "bonds_at_the_saddle": "Ir–C 2.27 Å", "log10_prefactor": 12.4}, {"step": "CO* → CO(g)", "times": "4", "rev-vdW-DF2": [2.18, 2.18, -6.5, -2.7, 0.0], "r²SCAN+rVV10": [2.43, 2.43, -9.2, -4.8, -1.8], "optB88-vdW": [2.13, 2.13, -6.0, -2.3, 0.4], "RPBE": [1.8, 1.8, -2.5, 0.7, 2.9], "log10_prefactor": 16.5}, {"step": "2 H* → H2*", "times": "1/2", "rev-vdW-DF2": [0.96, 1.01, 4.0, 6.0, 7.3], "r²SCAN+rVV10": [1.18, 1.19, 2.2, 4.4, 6.0], "optB88-vdW": [0.88, 0.95, 4.7, 6.5, 7.8], "RPBE": [0.77, 0.93, 4.9, 6.7, 7.9], "bonds_at_the_saddle": "H–H 0.76 Å", "log10_prefactor": 14.9}, {"step": "H2* → H2(g)", "times": "1/2", "rev-vdW-DF2": [0.05, 0.05, 11.1, 11.0, 11.0], "r²SCAN+rVV10": [0.06, 0.06, 11.0, 10.9, 10.9], "optB88-vdW": [0.06, 0.06, 11.0, 10.9, 10.9], "RPBE": [-0.02, 0.0, 11.8, 11.6, 11.5], "log10_prefactor": 11.4}, {"step": "Ir* → Ir(s)", "reaction_energy_eV": {"rev-vdW-DF2": -1.83, "r²SCAN+rVV10": -1.93, "optB88-vdW": -1.73, "RPBE": -1.72}}]}]}, "competing_reactions": {"fastest_steps_of_each_reactant_and_ligand": {"HI*": [{"step": "HI* → H* + I*, with no saddle by assumption", "note": "Many starts of HI* fell apart as they relaxed on the learned potential PET-MAD, so the simulation lets it split and rejoin with no saddle, beside any path that has one. DFT didn't test that.", "reaction_energy_eV": {"rev-vdW-DF2": -1.79, "r²SCAN+rVV10": -2.01, "optB88-vdW": -1.71, "RPBE": -1.63}}, {"step": "HI* → HI(g)", "rev-vdW-DF2": [0.71, 0.71, 7.5, 8.7, 9.5], "r²SCAN+rVV10": [0.86, 0.86, 5.9, 7.3, 8.3], "optB88-vdW": [0.7, 0.7, 7.6, 8.8, 9.5], "RPBE": [0.08, 0.08, 13.0, 13.1, 13.1], "log10_prefactor": 14.9}], "H2*": [{"step": "H2* → H2(g)", "values": "as above"}, {"step": "H2* → 2 H*", "rev-vdW-DF2": [-0.96, 0.06, 10.7, 10.8, 10.9], "r²SCAN+rVV10": [-1.18, 0.0, 11.3, 11.3, 11.3], "optB88-vdW": [-0.88, 0.07, 10.6, 10.7, 10.8], "RPBE": [-0.77, 0.16, 9.6, 9.9, 10.1], "bonds_at_the_saddle": "H–H 0.76 Å", "log10_prefactor": 11.3}], "CO*": [{"step": "CO* → CO(g)", "values": "as above"}, {"step": "CO* → C* + O*", "rev-vdW-DF2": [1.25, 3.12, -20.5, -14.8, -10.8], "r²SCAN+rVV10": [1.18, 3.24, -21.8, -15.9, -11.8], "optB88-vdW": [1.36, 3.23, -21.7, -15.8, -11.7], "RPBE": [1.66, 3.49, -24.5, -18.1, -13.6], "bonds_at_the_saddle": "C–O 1.82 Å", "log10_prefactor": 12.6}]}, "the_precursor_alone": {"about": "One dose and purge of the precursor on the clean face at 400 °C, in rev-vdW-DF2's simulation.", "gases_given_off_less_taken_up_per_nm2": {"CO(g)": 460000, "IrH(CO)4(g)": -120000, "H2(g)": 58000}, "left_on_each_nm2": {}, "one_of_its_routes": "IrH(CO)4(g) → Ir(s) + 4 CO(g) + 1/2 H2(g)", "steps": [{"step": "IrH(CO)4(g) → IrH(CO)2* + 2 CO*", "values": "as above"}, {"step": "IrH(CO)2* → Ir(CO)2* + H*", "rev-vdW-DF2": [0.05, 0.18, 10.9, 11.2, 11.4], "r²SCAN+rVV10": [0.06, 0.18, 10.9, 11.1, 11.4], "optB88-vdW": [0.02, 0.2, 10.7, 11.0, 11.2], "RPBE": [0.03, 0.31, 9.5, 10.0, 10.4], "bonds_at_the_saddle": "Ir–H 2.36 Å", "log10_prefactor": 12.8}, {"step": "Ir(CO)2* → Ir(CO)* + CO*", "values": "as above"}, {"step": "Ir(CO)* → Ir* + CO*", "values": "as above"}, {"step": "CO* → CO(g)", "times": "4", "values": "as above"}, {"step": "2 H* → H2*", "times": "1/2", "values": "as above"}, {"step": "H2* → H2(g)", "times": "1/2", "values": "as above"}, {"step": "Ir* → Ir(s)", "values": "as above"}]}, "by_thermodynamics": {"about": "Each reactant's most favourable overall reaction by itself or with the film, whatever its rate, among the calculated solids and this network's gases, by rev-vdW-DF2's free energy at 300 °C.", "IrH(CO)4": {"reaction": "IrH(CO)4(g) → Ir(s) + 7/4 C(s) + 2 CO2(g) + 1/4 CH4(g)", "electronic energy, and free energy at 200, 300 and 400 °C with each gas at 1 bar, in eV": {"rev-vdW-DF2": [-2.73, -2.99, -3.06, -3.13], "r²SCAN+rVV10": [-2.81, -3.07, -3.14, -3.21], "optB88-vdW": [-2.6, -2.86, -2.94, -3.01], "RPBE": [-2.0, -2.26, -2.33, -2.4]}, "agreement": "The functionals agree on the sign at 300 °C, where they differ by up to 0.81 eV, or 28% of its mean size."}, "HI": "none", "H2": "none"}, "decomposition_in_the_gas": {"method": "Single points in Gaussian bases in our DFT code, on PBE0-D3(BJ) structures, for the single steps that a search with the learned potential OrbMol-v2 found likeliest. Saddles have transition-state theory's rates, and bonds that break without one a ceiling, from rejoining at every collision. The rates are for 10 Pa of the vapour in 100 Pa of N2, and are forward ones alone, so less is lost where the products rejoin. Surfaces, chains and routes of several steps aren't counted, and can be far faster. Against 5 measured rates of silanes' and aluminium alkyls' eliminations at high pressure, the rates were off by a mean factor of 18.1 in ωB97M-V, 19.8 in PBE0-D3(BJ) and 86.0 in r²SCAN-D4. As free-energy barriers, in ωB97M-V, 8 differences between them of over 0.2 eV (0.68 on average) were 29% off, and 100% had the right sign. So ωB97M-V missed our pass mark (tenfold, with differences under 50% off and 85% right in sign). No transition metal's rate was checked, nor the slowing at low pressure. These rates aren't in the simulation.", "IrH(CO)4": {"fastest_at_400_°C": "IrH(CO)4 → IrH(CO)3 + CO", "log10 of a ceiling on the calculated channels' forward rate per second at 200, 300 and 400 °C": {"ωB97M-V": [4.3, 5.4, 6.0], "PBE0-D3(BJ)": [3.1, 4.5, 5.4], "r²SCAN-D4": [2.6, 4.2, 5.2], "ωB97M(2)": [3.8, 5.0, 5.8], "CCSD(T)": [4.7, 5.6, 6.1]}}, "HI": {"fastest_at_400_°C": "HI → H + I", "log10 of a ceiling on the calculated channels' forward rate per second at 200, 300 and 400 °C": {"ωB97M-V": [-24.1, -18.8, -15.0], "PBE0-D3(BJ)": [-24.3, -18.9, -15.1], "r²SCAN-D4": [-24.6, -19.2, -15.3], "ωB97M(2)": [-24.9, -19.4, -15.6], "CCSD(T)": [-25.1, -19.6, -15.7]}}, "H2": {"fastest_at_400_°C": "H2 → 2 H", "log10 of a ceiling on the calculated channels' forward rate per second at 200, 300 and 400 °C": {"ωB97M-V": [-39.8, -31.6, -25.8], "PBE0-D3(BJ)": [-38.0, -30.1, -24.5], "r²SCAN-D4": [-39.4, -31.3, -25.6], "ωB97M(2)": [-39.8, -31.6, -25.8], "CCSD(T)": [-40.2, -31.9, -26.1]}}}}, "simulated_growth": {"about": "Simulated every 25 °C. Growth is the metal's atoms a nm² in the last cycle, and counts from 0.15. It's unlimited, as in chemical vapour deposition, if it's over 30 or if a dose of the precursor by itself still deposits over a quarter as much after 200 to 1,900 s of it, on the shared steps, which lack any traps or routes that this cycle's add. That deposit may then still be changing, by tenfold or more. What one reactant deposits otherwise is named at about that share, and etching is a net loss of the metal. Such rates assume an endless supply of gas. Self-limited growth needn't be saturated, since the cycle may clear the residues that stop a reactant by itself. A window is where growth is self-limited, the metal's share of the deposit is within 9 at.% of the film's, the precursor doesn't go on depositing with its residues, and no foreign solid is named. One is named only if it's favoured at the end of every dose (in unlimited growth, of the precursor's), among the elements and the incomplete set of compounds, nearly all binary, that were calculated. The face also has to hold over one atom a nm² of each of its foreign elements, even if only in whole ligands, so a solid may be favoured within a window too. Of several, the one that gains most for each of its atoms is named, though another may be more stable. All four functionals put every checked deposition from a halide, a carbonyl or RuO4 too far uphill, by about half of its enthalpy's mean size, so a lack of growth, or etching, may be false even where they agree.", "doubt": "The precursor's carbon has no sink in the model's main runs, so any that stays shuts the face, and limits the growth by assumption. A lack of deposition by the precursor alone, or a window's upper end, is therefore no sign that it's stable. In the other limit, if its carbon can also become graphite with no barrier, which may be too easy, the precursor alone first goes on depositing at 75 °C in rev-vdW-DF2. Only bare C atoms and chains become graphite, so any other fragments can jam the face, and delay that by over 100 K. Whether rev-vdW-DF2 has a window rests on which adsorbates are assumed to crowd each other.", "rev-vdW-DF2": {"outcomes": {"50 °C": "no growth of Ir", "75 to 150 °C": "unlimited growth", "175 to 350 °C": "unlimited growth, with solid C favoured", "375 to 650 °C": "unlimited growth"}, "°C": [100, 150, 200, 250, 300, 350, 400], "Ir in a cycle": [4.7, 88, 1800, 20000, 120000, 120000, 120000], "Ir from the precursor alone, with no sink for its carbon": [3.6, 88, 1800, 20000, 120000, 120000, 120000], "Ir from the precursor alone, if its residues can form solids, and its carbon graphite, with no barrier": [3.6, 88, 1800, 20000, 120000, 120000, 120000], "C left in broken ligands by its first dose": [0, 0, 0, 0, 0, 0, 0], "at_50_°C_where_the_cycles_give_no_growth": {"left_on_each_nm2": {"I*": 6.5, "H*": 3.1, "Ir(CO)3*": 3.0, "CO*": 0.28}, "most_limiting_step": "CO* → CO(g), in the dose and purge of IrH(CO)4. Its barrier on the bare face is 2.18 eV. Made ten times faster both ways, it raises the growth a few cycles later from 0.074 to 0.3, the most of 8 tried that pile up no residue. Over the last 20 of 200 more cycles the mean growth is 0.3 with that haste, and 0.074 without."}}, "r²SCAN+rVV10": {"outcomes": {"50 to 75 °C": "no growth of Ir", "100 to 200 °C": "unlimited growth", "225 to 425 °C": "unlimited growth, with solid C favoured", "450 to 650 °C": "unlimited growth"}, "°C": [100, 150, 200, 250, 300, 350, 400], "Ir in a cycle": [2.9, 15, 310, 4200, 34000, 120000, 120000], "Ir from the precursor alone, with no sink for its carbon": [1.9, 15, 310, 4200, 34000, 120000, 120000], "Ir from the precursor alone, if its residues can form solids, and its carbon graphite, with no barrier": [1.9, 15, 310, 4200, 34000, 120000, 120000], "C left in broken ligands by its first dose": [0, 0, 0, 0, 0, 0, 0], "at_75_°C_where_the_cycles_give_no_growth": {"left_on_each_nm2": {"H*": 7.8, "I*": 6.7, "Ir(CO)3*": 1.6, "IrH(CO)3*": 1.2}, "most_limiting_step": "CO* → CO(g), in the dose and purge of IrH(CO)4. Its barrier on the bare face is 2.43 eV. Made ten times faster both ways, it raises the growth a few cycles later from 0.091 to 0.68, the most of 8 tried that pile up no residue. Over the last 20 of 200 more cycles the mean growth is 0.68 with that haste, and 0.091 without."}}, "optB88-vdW": {"outcomes": {"50 °C": "no growth of Ir", "75 to 175 °C": "unlimited growth", "200 to 325 °C": "unlimited growth, with solid C favoured", "350 to 650 °C": "unlimited growth"}, "°C": [100, 150, 200, 250, 300, 350, 400], "Ir in a cycle": [6.8, 160, 3100, 32000, 130000, 120000, 120000], "Ir from the precursor alone, with no sink for its carbon": [6.0, 160, 3100, 32000, 130000, 120000, 120000], "Ir from the precursor alone, if its residues can form solids, and its carbon graphite, with no barrier": [6.0, 160, 3100, 32000, 130000, 120000, 120000], "C left in broken ligands by its first dose": [0, 0, 0, 0, 0, 0, 0], "at_50_°C_where_the_cycles_give_no_growth": {"left_on_each_nm2": {"I*": 6.4, "Ir(CO)3*": 2.9, "H*": 1.2, "CO*": 0.35}, "most_limiting_step": "CO* → CO(g), in the dose and purge of IrH(CO)4. Its barrier on the bare face is 2.13 eV. Made ten times faster both ways, it raises the growth a few cycles later from 0.11 to 0.6, the most of 8 tried that pile up no residue. Over the last 20 of 200 more cycles the mean growth is 0.61 with that haste, and 0.11 without."}}, "RPBE": {"outcomes": {"50 °C": "self-limited growth", "75 to 650 °C": "unlimited growth"}, "°C": [100, 150, 200, 250, 300, 350, 400], "Ir in a cycle": [5.5, 110, 2100, 23000, 120000, 120000, 120000], "Ir from the precursor alone, with no sink for its carbon": [3.5, 110, 2100, 23000, 120000, 120000, 120000], "Ir from the precursor alone, if its residues can form solids, and its carbon graphite, with no barrier": [3.5, 110, 2100, 23000, 120000, 120000, 120000], "C left in broken ligands by its first dose": [0, 0, 0, 0, 0, 0, 0]}, "rev-vdW-DF2, if every adsorbate crowds every other": {"50 to 75 °C": "self-limited growth", "100 to 650 °C": "unlimited growth"}, "rev-vdW-DF2, if a metal atom can join or leave the film with one halogen, as at a kink": {"50 °C": "no growth of Ir", "75 to 150 °C": "unlimited growth", "175 to 350 °C": "unlimited growth, with solid C favoured", "375 to 650 °C": "unlimited growth"}}, "one_simulated_cycle": {"about": "Cycle 100 of rev-vdW-DF2's simulation at 75 °C, on each nm². Only the largest amounts are given.", "doses": [{"dose": "IrH(CO)4", "gases_given_off_less_taken_up": {"CO(g)": 5.3, "IrH(CO)4(g)": -1.3, "H2(g)": 0.78}, "left_after_its_purge": {"I*": 3.4, "Ir(CO)3*": 2.4, "CO*": 1.9, "IrI3*": 1.2, "H*": 0.64, "Ir(CO)2*": 0.056}}, {"dose": "HI", "gases_given_off_less_taken_up": {"HI(g)": -37000, "I2(g)": 18000, "H2(g)": 18000, "CO(g)": 0.0091}, "left_after_its_purge": {"I*": 3.5, "CO*": 3.0, "Ir(CO)3*": 2.1, "IrI3*": 1.2, "H*": 0.86}}, {"dose": "H2", "gases_given_off_less_taken_up": {"HI(g)": 0.068, "H2(g)": -0.034, "CO(g)": 0.0087}, "left_after_its_purge": {"CO*": 3.7, "I*": 3.4, "Ir(CO)3*": 1.9, "IrI3*": 1.1, "H*": 0.86}}]}, "simulated_window_up_to_400_°C": {"rev-vdW-DF2": "none", "r²SCAN+rVV10": "none", "optB88-vdW": "none", "RPBE": "50 °C", "agreement": "The functionals disagree on whether there is one.", "rev-vdW-DF2, if every adsorbate crowds every other": "50 to 75 °C", "rev-vdW-DF2, if a metal atom can join or leave the film with one halogen, as at a kink": "none", "what the precursor's own deposition leaves of each window if its carbon can also become graphite with no barrier": {"RPBE": "50 °C"}, "solids_within_a_cycle": "At 75 °C rev-vdW-DF2 favours solid IrI3 after HI, by 0.03 eV an atom. The model keeps such atoms on top, for another dose to remove, so a real film may be less pure, or that solid."}}